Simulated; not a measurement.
{"kind": "the pinning of a ferroelectric domain wall by a point defect", "material": "GaN", "phase": "wurtzite (P6₃mc), whose non-polar parent has flat hexagonal layers. That phase is assumed, and needn't be the stable one, nor switch in practice", "condition": "on its own relaxed lattice", "wall": "180° wall on (11-20), the armchair inversion boundary", "defect": "B in place of Ga, neutral", "site": "at (0.333, 0.667, 0) of the non-polar parent's cell", "method": "Plane-wave PAW DFT at 0 K, with no applied field and no zero-point energy, in our DFT code, whose builds are named with the runs below. The main method is r²SCAN+rVV10, on whose forces the structures were relaxed. The periodic cell has 240 sites and two walls, and is 24 Å long. Its vectors are held at the clean cell's, midway through a step. The defect repeats every 10.3 Å along the wall, one to 114 Å², and every energy is for that area. One wall was put at 6 places, 1.6 Å apart. At each, the defect began on its own site, wherever the switching had carried that, and its diffusion wasn't searched. Deep in a domain the defect lies 7.1 Å or more from either wall. Each time DFT relaxed it, the learned potential PET-MAD then relaxed 11 shaken copies, and DFT tried the lowest other forms that it found, and those from the wall's other places, if any. A wall's stated distance leaves out any slide or lean of under a fifth of a step. At its lowest place, the host's moves and any empty site count from a clean cell whose wall lies only about there, which can shift them by 0.1 Å or more. A climbing elastic band joins each place to the next. It began on the clean wall's path, and on another too where PET-MAD found a lower one from other orders of the moving rows. The wall was held flat, so that all the rows of atoms in one plane reverse together, and PET-MAD proposed the band's steps. A wall that moves row by row meets lower barriers. The values in r²SCAN, PBEsol, LDA and HSE06 are single points on the main method's structures, stretched to each one's own lattice, which tend to agree better than separate relaxations would. Our DFT code's energies are on a shifted 2×2×1 k-mesh, at a cutoff of 540 eV (510 in HSE06). Its search for lower electronic states was on for each of those points, which were closed shells, without spin.", "numerical_checks": "For 55 cases in AlN, GaN and ZnO, a cell of 1.5 or 2 times the area, with longer columns, changed 54 bindings by 0.012 eV on average (7% of their mean size, and 0.15 eV at most, though some under 0.04 eV rose by half or more), and one by 0.22 eV, or 46% (GaN's N vacancy with a charge of +3, which took another form in the wider cell). But the barrier through the defect, less the clean wall's, fell in 46 of the 47 that have one, on average by about 100% of its mean size, and in nine enough to change its sign. For three defects in PbTiO₃, at 2.25 times the area, those two changes were 27% and 87%. For six at HfO₂'s Pbca wall, at twice the area, they were 7% and 104%, and for a charged vacancy the second changed sign. At another of HfO₂'s (010) walls three bindings fell by 8 to 38%, most for a charged vacancy that had held the wall partway through a step. So barriers, and such bindings, hold only for the cell that is named. Other walls of fluorites, and the niobates, hadn't been compared so. In 16 cases VASP's bindings on the same structures differed by 4% on average. Three times as many shaken copies changed none of 15 defects in AlN, HfO₂ and PbTiO₃ by over 1 meV, but shakes can miss a lower form altogether. Only fluorites can have had such starts, and the method says if they did. ", "series": ["The 180° wall on (11-20), the armchair inversion boundary, in GaN, on its own relaxed lattice, with a defect at (0.333, 0.667, 0) of the non-polar parent's cell, in a supercell of 240 sites, changing the defect"], "lab_check": "No measured barrier or binding energy was found, nor any directly measured wall energy, so those are unchecked. The main method met five of six marks on walls' structure and gap, which were set beforehand. At GaN's (10-10) wall one domain's Ga layers lie 7.5 pm along c from the other's N layers, against a measured 8 ± 1 (7% less), and the wall expands by 4.7 pm, against 0 ± 4, which is the miss (1.7% of the planes' spacing; Labat et al., doi:10.1021/acsnano.5b03857). That plane is lower than (11-20), as is seen. The gap there is unchanged within 0.4%, where luminescence suggests a fall of 0.55% (arXiv:1607.04036). That met its mark only barely, so small changes of a gap shouldn't be trusted. In GaN with 31% Sc, the steps between facing columns are 2% larger for the metals, and 15% smaller for N, than those imaged in a film that its authors modelled at that share (arXiv:2312.08645).", "frame": "The wall lies in the xy plane, with the domain A above it and B below, and a step moves it upwards, so that B grows. From the non-polar parent, A's cations are shifted against its anions towards +x, and B's towards −x, and at a 90° wall both towards +z as well. A row is a line of atoms along x.", "meanings": "The binding energy is how far the lowest of the wall's places lies below the defect deep in the domain that it prefers. It's about zero or negative for a defect that repels the wall. The highest climb is the largest rise from any place to a later one as the wall passes, where steps beyond those calculated are taken to have the clean barrier.", "binding_energy_eV": {"r²SCAN+rVV10": 0.256, "r²SCAN": 0.265, "PBEsol": 0.244, "LDA": 0.244, "HSE06": 0.277}, "energy_deep_in_B_less_that_deep_in_A_eV": {"r²SCAN+rVV10": 0.0, "r²SCAN": 0.0, "PBEsol": 0.0, "LDA": 0.0, "HSE06": 0.0}, "clean_wall's_barrier_eV": {"r²SCAN+rVV10": 2.263, "r²SCAN": 2.256, "PBEsol": 2.176, "LDA": 2.277, "HSE06": 2.262}, "barrier_of_the_step_through_the_defect_upwards_and_downwards_eV": {"r²SCAN+rVV10": [2.245, 2.245], "r²SCAN": [2.225, 2.225], "PBEsol": [2.158, 2.158], "LDA": [2.266, 2.266], "HSE06": [2.225, 2.225]}, "highest_climb_to_pass_the_defect_upwards_and_downwards_eV": {"r²SCAN+rVV10": [2.519, 2.519], "r²SCAN": [2.522, 2.522], "PBEsol": [2.42, 2.42], "LDA": [2.522, 2.521], "HSE06": [2.539, 2.539]}, "agreement": "The methods agree on the sign of the defect's binding energy to the wall, and span 12% of the largest value. The methods agree on the sign of the barrier of the step through the defect, as the mean of its two directions, less the clean wall's, and span 70% of the largest value. The methods agree on the sign of the highest climb to pass the defect, in the harder direction, less the clean wall's barrier, and span 12% of the largest value.", "as_the_wall_passes": {"states": ["defect deep in A", "wall 4.0 Å below the defect", "top of band 1", "wall 2.4 Å below the defect", "top of band 2", "wall 0.8 Å below the defect", "top of band 3", "wall 0.8 Å above the defect", "top of band 4", "wall 2.4 Å above the defect", "top of band 5", "wall 4.0 Å above the defect", "defect deep in B"], "energies_eV": {"r²SCAN+rVV10": [0.0, 0.008, 2.157, -0.116, 1.992, -0.256, 1.989, -0.256, 1.997, -0.116, 2.158, 0.009, 0.0], "r²SCAN": [0.0, 0.009, 2.154, -0.113, 1.988, -0.265, 1.959, -0.265, 1.986, -0.113, 2.155, 0.01, 0.0], "PBEsol": [0.0, 0.008, 2.07, -0.115, 1.905, -0.244, 1.915, -0.244, 1.919, -0.115, 2.07, 0.008, 0.0], "LDA": [0.0, 0.007, 2.167, -0.119, 1.998, -0.244, 2.022, -0.244, 2.017, -0.119, 2.168, 0.007, 0.0], "HSE06": [0.0, 0.011, 2.16, -0.111, 1.991, -0.277, 1.948, -0.277, 1.985, -0.111, 2.16, 0.011, 0.0]}}, "in_r²SCAN+rVV10": {"clean_wall_energy_mJ_per_m2": 398, "single_domain": {"lattice_Å": {"a": 3.177, "c": 5.174}, "change_of_polarisation_as_the_wall_passes_by_Berry_phases_µC_per_cm2": 268.4}, "deep_in_A": {"B in place of Ga": {"distances_to_the_nearest_counter_ions_Å": [1.66, 1.66, 1.66, 1.67, 3.27], "Bader_charge": 2.19}, "furthest_move_of_a_host_atom": "N, by 0.28 Å"}, "deep_in_B": {"B in place of Ga": {"distances_to_the_nearest_counter_ions_Å": [1.66, 1.66, 1.66, 1.67, 3.27], "Bader_charge": 2.19}, "furthest_move_of_a_host_atom": "N, by 0.28 Å"}, "at_the_lowest_of_the_wall's_places": {"B in place of Ga": {"distances_to_the_nearest_counter_ions_Å": [1.62, 1.64, 1.65, 1.7, 3.32], "Bader_charge": 2.21}, "furthest_move_of_a_host_atom": "N, by 0.30 Å"}}, "from_the_last_filled_level_to_the_first_empty_one_on_the_k-mesh_deep_in_A_deep_in_B_and_at_the_lowest_place_eV": {"r²SCAN+rVV10": [3.18, 3.18, 3.18], "HSE06": [4.01, 4.01, 4.01], "with_the_walls_and_no_defect": {"r²SCAN+rVV10": 3.21, "HSE06": 4.04}}, "structure_in_r²SCAN+rVV10": {"about": "The atoms within 3.9 Å of the defect at the lowest of the wall's places, in Å from it.", "atoms": ["B 0.000 0.000 0.000", "N -0.586 1.509 -0.028", "N 1.642 0.013 0.049", "N -0.592 -0.822 1.304", "N -0.205 -0.829 -1.464", "Ga 1.761 -0.941 -1.646", "Ga 2.443 1.763 -0.009", "Ga -0.049 2.641 1.507", "Ga -0.044 -0.022 3.051", "Ga 2.483 -0.934 1.533", "Ga -2.592 1.696 -0.009", "Ga -0.040 -2.722 1.485", "Ga -2.567 -0.936 1.473", "Ga -0.696 2.663 -1.671", "Ga -0.753 -2.691 -1.647", "Ga -0.778 -0.022 -3.167", "N -3.317 -0.042 -0.031", "N 1.886 2.726 1.557", "N 1.899 -0.026 3.139", "N -0.694 1.797 3.126", "N 1.894 -2.772 1.548", "N -0.121 1.789 -3.275", "N -0.687 -3.723 -0.012", "Ga -3.359 -0.984 -1.712"]}, "run_times": ["r²SCAN+rVV10 relaxation of the unit cell in our DFT code, with starts or steps proposed by the learned potential PET-MAD, and its Berry phases (4 atoms): 25 s on 8 vCPUs (AMD EPYC).", "r²SCAN+rVV10 relaxations and elastic bands of a clean wall in our DFT code, with starts or steps proposed by the learned potential PET-MAD (60 atoms): 821 s on 8 vCPUs (AMD EPYC).", "r²SCAN+rVV10 single points in our DFT code, with a search for lower electronic states (60 atoms): 89 s on 8 vCPUs (AMD EPYC).", "r²SCAN+rVV10 relaxations and elastic bands of the clean wall in the defect's cell, in our DFT code, with starts or steps proposed by the learned potential PET-MAD (240 atoms): 3,307 s on 32 vCPUs (AMD EPYC).", "r²SCAN+rVV10 relaxations of the defect with the wall at one place, in our DFT code, with starts or steps proposed by the learned potential PET-MAD, 8 runs (240 atoms): 234 to 445 s each on 16 vCPUs (AMD EPYC, Intel Xeon).", "r²SCAN+rVV10 relaxations in our DFT code, where the defect's forms at the wall's places differed, from each other's: 6 s on 16 vCPUs (AMD EPYC).", "r²SCAN+rVV10 elastic bands of one step of the wall, in our DFT code, with starts or steps proposed by the learned potential PET-MAD, 5 runs (240 atoms): 1,507 to 7,462 s each on 16 vCPUs (AMD EPYC, Intel Xeon).", "r²SCAN+rVV10 single points in our DFT code, with a search for lower electronic states, 2 runs (240 atoms): 791 to 1,850 s each on 16 vCPUs (AMD EPYC 9755, Intel Xeon).", "r²SCAN relaxation of the unit cell in our DFT code, with starts or steps proposed by the learned potential PET-MAD, and its Berry phases (4 atoms): 25 s on 8 vCPUs (AMD EPYC).", "r²SCAN single points in our DFT code, with a search for lower electronic states, 2 runs (240 atoms): 1,251 to 1,600 s each on 16 vCPUs (AMD EPYC 9755, Intel Xeon).", "PBEsol relaxation of the unit cell in our DFT code, with starts or steps proposed by the learned potential PET-MAD, and its Berry phases (4 atoms): 22 s on 8 vCPUs (AMD EPYC).", "PBEsol single points in our DFT code, with a search for lower electronic states, 2 runs (240 atoms): 424 to 940 s each on 16 vCPUs (AMD EPYC, Intel Xeon 6975P-C).", "LDA relaxation of the unit cell in our DFT code, with starts or steps proposed by the learned potential PET-MAD, and its Berry phases (4 atoms): 28 s on 8 vCPUs (AMD EPYC).", "LDA single points in our DFT code, with a search for lower electronic states, 2 runs (240 atoms): 297 to 1,419 s each on 16 vCPUs (AMD EPYC, Intel Xeon Platinum 8488C).", "HSE06 relaxation of the unit cell in our DFT code, with starts or steps proposed by the learned potential PET-MAD (4 atoms): 28 s on 8 vCPUs (AMD EPYC).", "HSE06 single points in our DFT code, with a search for lower electronic states, 2 runs (240 atoms): 207 to 383 s each on one H100."]}